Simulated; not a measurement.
{"formula": "In2SnTe4", "space_group": "P-42m", "property": "band gap", "method": {"name": "HSE06, without phonons or spin–orbit coupling, but for the values that name the coupling", "program": "dft", "known_error": "In our tests on 27 semiconductors to which it gave under 1 eV, HSE06 missed the measured gap by 0.2 eV on average."}, "notes": ["HSE06's band edges were sought on its k-mesh, at points where the ground state's bands lie at or near their edges, and where its own levels pointed to a narrower gap. So a place that symmetry doesn't fix is usually taken from those bands, and is only rough.", "The change that spin–orbit coupling makes to the gap is from HSE06 made self-consistent with it.", "The gap with the coupling is the one to compare with measurement.", "In our tests on 16 gaps under 4 eV, HSE06 with the coupling was 0.2 eV narrower than measured on average, and it can be 1 eV narrower in an ionic crystal.", "Coordinates of k are in the reciprocal axes of the conventional cell."], "values": {"band_gap_eV": 0.4, "gap_type": "indirect", "valence_top_at": "near k = (0.5, 0, 0.27)", "conduction_bottom_at": "A", "least_direct_gap_eV": 1.22, "least_direct_gap_at": "X", "band_gap_with_spin_orbit_eV": 0.16, "least_direct_gap_with_spin_orbit_eV": 1.19}, "structure": {"cell": {"a": 6.253, "c": 7.058}, "sites": [["In", "2e", 0.5, 0, 0], ["Sn", "1b", 0.5, 0.5, 0.5], ["Te", "4n", 0.2194, 0.2194, 0.2449]], "relaxed_in": "r²SCAN+rVV10", "starting_structure": "a calculated one from the Alexandria database"}, "ground_state": {"method": "r²SCAN+rVV10", "program": "dft", "energy_above_hull_meV_per_atom": 130, "band_gap_eV": 0.12, "band_gap_with_spin_orbit_eV": 0.0, "magnetic_order": "none"}, "notes_on_the_results": {"notes": ["The remaining notes are on the crystal's structure and ground state.", "Spin–orbit coupling takes the ground state's density of states at the Fermi level from 0.00 to 0.04 per eV per atom."]}, "run_times": {"this_property": ["HSE06 single point with band energies, 2 runs (7 atoms): 12 s (3×3×3 k-mesh, bands at 3 k-points) and 22 s (54 k-points, bands at 7 k-points) on 16 vCPUs (AMD EPYC).", "HSE06+SOC single point with band energies (7 atoms, 3×3×3 k-mesh, bands at 3 k-points): 90 s on 16 vCPUs (AMD EPYC).", "Together these used 33 vCPU-minutes."]}}